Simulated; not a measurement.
{"formula": "NaFe2(SO3)2(OH)·H2O", "space_group": "P-1", "property": "relaxed structure and formation energy", "method": {"name": "r²SCAN+U+rVV10 (U = 2.5 eV on Fe)", "program": "dft", "known_error": "On oxides and halides with a U in our tests, it missed measured formation enthalpies by 0.03 eV per atom and volumes by 2% on average. Its competing phases and elements may have used one too. Put on one zero, their energies agreed within 0.13 meV per atom in nine of ten, but about one magnetic run in fifty ended in another state."}, "notes": ["A learned potential took the relaxation's first steps, and DFT finished it. No distortion of lower symmetry was looked for, except any that an order of spins or orbitals brings, so the crystal may be unstable against one.", "The hull is built from a list of measured and predicted phases of these elements, in the same method. Most of those were relaxed by a learned potential and then loosely by DFT, which in a few left the potential's cell as it was.", "The energies of the metals with a U, and of O₂, F₂ and Cl₂, each have a shift that is fitted to measured formation enthalpies.", "A label such as Fe1 counts that element's sites, in the structure's order.", "The formation energy is relative to bcc Na, Fe's fitted energy, H₂ molecules, orthorhombic S₈ and O₂'s fitted energy.", "Our list of phases has no other structure of this formula, so none was compared.", "In our tests on oxides, the gap in r²SCAN with a U missed measured ones by 0.5 eV on average, and was about as often too wide as too narrow.", "r²SCAN+U+rVV10 can choose the wrong magnetic order, or give one to a crystal that really has none."], "caution": "Some of these results are doubtful; see the notes after them.", "values": {"formation_energy_eV_per_atom": -1.439, "energy_above_hull_meV_per_atom": 73, "band_gap_eV": 2.91, "gap_is_direct": false, "least_direct_gap_eV": 3.23, "density_g_per_cm3": 3.06, "volume_Å3_per_atom": 11.2, "magnetic_order": "ferrimagnetic", "kind_of_order_is_decided_in_this_method": true, "net_moment_μB_per_formula_unit": 0.0, "dimensions_of_bonding": 2, "is_polar": false, "nearest_neighbours_Å": {"H–O": 0.98, "S–O": 1.52, "Fe–O": 2.04, "Na–O": 2.36}, "neighbours": {"Na": "6 O (5 at 2.36 to 2.54 and 1 at 2.87 Å) [1 more O at 3.02 Å]", "Fe1 and Fe2": "6 O at 2.04 to 2.24 Å [FeO₆ octahedron, angles 82 to 98°]", "Fe3": "6 O at 2.08 to 2.19 Å [FeO₆ octahedron, angles 79 to 102°]", "H1": "1 O at 0.98 Å, facing 1 O at 1.73 Å (O–H···O 161°)", "H2 and H3": "1 O at 0.98 Å, facing 1 O at 1.77 to 1.82 Å (O–H···O 159 to 160°)", "S1 and S2": "3 O at 1.52 to 1.56 Å", "O1": "1 S at 1.55 Å, 1 Fe at 2.08 Å (S–O–Fe 122°) and 2 Na at 2.36 and 2.49 Å", "O2": "2 H at 0.98 Å (107° apart) and 1 Fe at 2.19 Å", "O3": "1 H at 0.98 Å and 3 Fe (1 at 2.04, 1 at 2.10 and 1 at 2.16 Å)", "O4": "1 S at 1.56 Å, 2 Fe at 2.08 and 2.22 Å and 1 Na at 2.46 Å", "O5 and O7": "1 S at 1.52 to 1.54 Å, 1 Fe at 2.08 to 2.24 Å and 1 Na at 2.42 to 2.54 Å", "O6": "1 S at 1.53 Å, 1 Fe at 2.20 Å (S–O–Fe 127°) and 1 Na at 2.87 Å", "O8": "1 S at 1.54 Å and 2 Fe at 2.14 and 2.16 Å"}, "shortest_distances_of_other_pairs_Å": {"Na–S": 3.04, "Fe–Fe": 3.15, "Na–Na": 3.46, "Na–Fe": 3.53}, "lowest_mixture_of_other_formulas": [{"formula": "Na2Fe(SO4)2·2H2O", "space_group": "P2_1/c", "share_of_atoms": 0.594, "formation_energy_eV_per_atom": -1.629, "structure_is_from": "the Materials Project"}, {"formula": "FeSO4·H2O", "space_group": "C2/c", "share_of_atoms": 0.213, "formation_energy_eV_per_atom": -1.474}, {"formula": "Fe3S4", "space_group": "R-3m", "share_of_atoms": 0.068, "formation_energy_eV_per_atom": -0.435, "structure_is_from": "the Materials Project"}, {"formula": "Fe2O3", "space_group": "R-3c", "share_of_atoms": 0.065, "formation_energy_eV_per_atom": -1.715, "structure_is_from": "the Materials Project"}, {"formula": "FeO(OH)", "space_group": "Pnma", "share_of_atoms": 0.06, "formation_energy_eV_per_atom": -1.494, "structure_is_from": "the Materials Project"}], "energy_above_that_mixture_meV_per_atom": 73}, "structure": {"cell": {"a": 6.304, "b": 7.754, "c": 8.967, "alpha": 101.59, "beta": 109.39, "gamma": 111.32}, "sites": [["Na", "2i", 0.0756, 0.1849, 0.4177], ["Fe", "1a", 0, 0, 0], ["Fe", "1d", 0.5, 0, 0], ["Fe", "2i", 0.3156, 0.8302, 0.309], ["H", "2i", 0.0574, 0.5567, 0.7694], ["H", "2i", 0.1056, 0.7124, 0.9924], ["H", "2i", 0.1948, 0.4449, 0.233], ["S", "2i", 0.2563, 0.2546, 0.8005], ["S", "2i", 0.4323, 0.6897, 0.6474], ["O", "2i", 0.0118, 0.8373, 0.3482], ["O", "2i", 0.0831, 0.5063, 0.2026], ["O", "2i", 0.2032, 0.8518, 0.0683], ["O", "2i", 0.2351, 0.0771, 0.8624], ["O", "2i", 0.2907, 0.2571, 0.2421], ["O", "2i", 0.3208, 0.7345, 0.7694], ["O", "2i", 0.4166, 0.2591, 0.7055], ["O", "2i", 0.4592, 0.8535, 0.5706]], "relaxed_in": "r²SCAN+U+rVV10 (U = 2.5 eV on Fe)", "before_relaxation": {"source": "a calculated one from the Materials Project", "space_group": "P-1", "cell": {"a": 6.449, "b": 7.966, "c": 9.109, "alpha": 99.8, "beta": 109.86, "gamma": 111.85}, "sites": [["Na", "2i", 0.074, 0.1755, 0.4137], ["Fe", "1a", 0, 0, 0], ["Fe", "1d", 0.5, 0, 0], ["Fe", "2i", 0.3127, 0.8261, 0.3109], ["H", "2i", 0.0549, 0.5643, 0.7691], ["H", "2i", 0.1086, 0.7165, 0.9953], ["H", "2i", 0.1957, 0.4394, 0.2322], ["S", "2i", 0.2573, 0.251, 0.7963], ["S", "2i", 0.4363, 0.6988, 0.6545], ["O", "2i", 0.0085, 0.8328, 0.3473], ["O", "2i", 0.089, 0.504, 0.2083], ["O", "2i", 0.2052, 0.851, 0.07], ["O", "2i", 0.2323, 0.0774, 0.8633], ["O", "2i", 0.2903, 0.2511, 0.2352], ["O", "2i", 0.3243, 0.7417, 0.7728], ["O", "2i", 0.4092, 0.2487, 0.6996], ["O", "2i", 0.4646, 0.8587, 0.5737]]}}, "notes_on_the_results": {"notes": ["One compound that might be among its lowest competing phases, Fe₇S₈ (from the Materials Project, space group P3_121, with 45 atoms in its primitive cell), went uncalculated, so the energy above the hull may be too low.", "The strongest bonds, judged by their lengths, form layers, and the shortest contact between those is H–O at 1.73 Å. Between atoms other than H it is O–O at 2.68 Å.", "Its opposed Fe moments are equal, as in an antiferromagnet, and it counts as ferrimagnetic only because no symmetry relates their sites.", "Occupations of the d shells' natural orbitals, out of 1 for each spin, with U = 2.5 eV on Fe: Fe1, majority 1.00 × 3, 0.99 × 2 and minority 0.99, 0.13, 0.06, 0.04, 0.02; Fe2, majority 1.00 × 3, 0.99 × 2 and minority 0.99, 0.11, 0.08, 0.03 × 2; Fe3, majority 1.00 × 3, 0.99 × 2 and minority 0.99, 0.11, 0.08, 0.03 × 2.", "The electrons with a U may settle in several states, and this is the lowest that a search found in this cell.", "The band gap runs from the top of the valence bands at the zone-boundary point k = (0, 0.5, −0.5) in the spin of the positive moments to the bottom of the conduction bands at the zone-boundary point k = (0, 0.5, −0.5) in the other. The least direct gap within one spin lies at the zone-boundary point k = (0, 0.5, −0.5). Here k is in the reciprocal axes of the conventional cell."]}, "run_times": {"relaxation_and_ground_state": ["The learned potential PET-OMat, first guess at the structure, which DFT may not use (32 atoms): 23 s on 4 vCPUs (Intel Xeon).", "r²SCAN+U+rVV10 single point, 30 runs: from 8 s (32 atoms, 36 k-points, light settings) to 54 s (64 atoms, 18 k-points, spin-polarised, light settings) on 16 vCPUs (AMD EPYC), summing to 12 min.", "r²SCAN+U+rVV10 search for the lowest filling of the orbitals, 2 runs (32 atoms, 8 k-points, spin-polarised, light settings): 20 s to 4.4 min each on 16 vCPUs (AMD EPYC).", "r²SCAN+U+rVV10 relaxation, 5 runs (spin-polarised): from 53 s (32 atoms, 120 k-points, 2 steps) to 4.4 min (64 atoms, 60 k-points, 6 steps) on 16 vCPUs (AMD EPYC), summing to 9.9 min.", "r²SCAN+U+rVV10 single point with band energies, 2 runs (32 atoms, 120 k-points, spin-polarised): 44 s (bands at 38 k-points) and 69 s (bands at 145 k-points) on 16 vCPUs (AMD EPYC).", "Together these used 7.7 vCPU-hours."]}}